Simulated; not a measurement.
{"formula": "Ni14RhGa", "space_group": "Amm2", "property": "Bader charges", "method": {"name": "r²SCAN, with Bader's analysis of the density", "program": "our DFT code", "known_error": "In our tests on over 100 crystals, our DFT code's and VASP's mean charges of an element differed by 0.01 e in the median, and by about 0.3 e at most, in perchlorates, where our DFT code's match a calculation with all the electrons."}, "notes": ["Sites are numbered by element in the order of the structure's list, and are given only where an element's atoms differ by 0.05 e or more.", "A Bader charge is not an oxidation state: in a salt it's usually smaller, and in an alloy it also counts how the atoms share the space.", "Our own script averages the atoms' charges, and gives any maximum of the density on a bond between two like atoms of a non-metal or metalloid to those atoms.", "Electrons between the atoms, as in an electride, count as an atom's unless the density has a maximum there.", "The remaining notes are on the crystal's structure and ground state.", "r²SCAN can give a metal moments that are too large, or that the real one lacks, and can choose the wrong order."], "values": {"mean_charges_e": {"Ni": 0.0, "Rh": -0.45, "Ga": 0.49}, "charges_of_unlike_sites_e": {"Ni1": -0.04, "Ni2": 0.02, "Ni3": 0.03, "Ni4": 0.0, "Ni5": -0.01, "Ni6": -0.04, "Ni7": 0.0}, "mean_basin_volumes_Å3": {"Ni": 10.7, "Rh": 14.3, "Ga": 10.6}}, "structure": {"cell": {"a": 8.142, "b": 4.966, "c": 8.665}, "sites": [["Ni", "2a", 0, 0, 0.0001], ["Ni", "2a", 0, 0, 0.5], ["Ni", "4c", 0.2453, 0, 0.1645], ["Ni", "4c", 0.2478, 0, 0.6657], ["Ni", "4d", 0, 0.2503, 0.749], ["Ni", "4e", 0.5, 0.2486, 0.0807], ["Ni", "8f", 0.2443, 0.2488, 0.9169], ["Rh", "2b", 0.5, 0, 0.3297], ["Ga", "2b", 0.5, 0, 0.831]], "relaxed_in": "r²SCAN", "starting_structure": "a calculated one from the Alexandria database"}, "ground_state": {"method": "r²SCAN", "program": "our DFT code", "energy_above_hull_meV_per_atom": 53, "magnetic_order": "ferromagnetic"}, "run_times": {"this_property": ["Our DFT code, r²SCAN single point with Bader charges (16 atoms, 1,296 k-points, spin-polarised): 4.7 min on 16 vCPUs (AMD EPYC)."]}}